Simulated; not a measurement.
{"formula": "ScMnCu4Al2", "space_group": "P4/mmm", "property": "plasma frequency and Fermi velocity", "method": {"name": "r²SCAN", "program": "The DFT code and BoltzTraP2 26.3.1", "known_error": "In our tests on 28 metals, its plasma frequencies missed the measured ones by 13% in the median and were mostly too high, most of all in the magnets Fe and FeSn, at 1.7 and 2.6 times the measured."}, "notes": ["BoltzTraP2 interpolated the bands from 180 irreducible k-points. The sums over the Fermi surface are at 300 K, without spin–orbit coupling. The plasma frequency is Drude's, unscreened. All electrons are taken to have one mean free path λ, which isn't calculated. Correlations that make electrons heavier are left out.", "These are the figures of the magnetic order that is given, and can change much with that order.", "The remaining notes are on the crystal's structure and ground state.", "r²SCAN can give a metal moments that are too large, or that the real one lacks, and can choose the wrong order."], "values": {"plasma_frequency_eV": 4.78, "rms_fermi_velocity_1e5_m_per_s": 6.23, "resistivity_times_mean_free_path_1e-16_ohm_m2": 14.3, "lowest_plasma_frequency_eV": 4.29, "highest_plasma_frequency_eV": 5.01, "resistivity_times_mean_free_path_along_best_axis_1e-16_ohm_m2": 13.4, "resistivity_times_mean_free_path_along_worst_axis_1e-16_ohm_m2": 16.5, "spin_polarisation_of_current_percent": 3}, "structure": {"cell": {"a": 4.28, "c": 6.038}, "sites": [["Sc", "1a", 0, 0, 0], ["Mn", "1d", 0.5, 0.5, 0.5], ["Cu", "4i", 0, 0.5, 0.2635], ["Al", "1b", 0, 0, 0.5], ["Al", "1c", 0.5, 0.5, 0]], "relaxed_in": "r²SCAN", "starting_structure": "a calculated one from the Open Quantum Materials Database"}, "ground_state": {"method": "r²SCAN", "program": "dft", "energy_above_hull_meV_per_atom": 41, "magnetic_order": "ferromagnetic"}, "notes_on_the_results": {"notes": ["The plasma frequency is 5.01 eV in the ab plane and 4.29 along c, with a root mean square of 4.78.", "The resistivity times λ is 13.4 × 10⁻¹⁶ Ω m² in the ab plane and 16.5 along c, with a harmonic mean of 14.3.", "The mean plasma frequency is 3.43 eV for the majority spin and 3.33 eV for the minority spin, which add in squares. In these sums the two spins have 0.15 and 0.16 states per eV and atom, with root-mean-square velocities of 6.46 and 6.02 × 10⁵ m/s. With one relaxation time, the current's spin polarisation is 3%, in favour of the majority spin."]}, "run_times": {"this_property": ["r²SCAN single point with band energies, 3 runs (8 atoms, 784 k-points, spin-polarised): from 12 s (bands at 75 k-points) to 17 s (bands at 320 k-points) on 16 vCPUs (AMD EPYC), summing to 42 s.", "BoltzTraP2, band interpolation and Boltzmann transport, 2 runs (8 atoms): 12 s (11 bands, 75 irreducible k-points) and 12 s (12 bands, 180 irreducible k-points) on 4 vCPUs (AMD EPYC).", "Together these used 13 vCPU-minutes."]}}